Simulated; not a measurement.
{"what": "Modifying a surface, as before an etch: added HBr, on bare 4H-SiC(11-20)", "coverage": "4 HBr molecules in the cell, which is 3.7 per nm², or 2 for each (1×1) cell of the unreconstructed face", "series": "The coverage changes, through 1, 4, 8, 12 and 16 in the cell.", "method": "Plane-wave PAW DFT in our DFT code, with a smooth cutoff centred on 570 eV, a Γ-centred 3×3 mesh, a dipole correction, and Gaussian smearing of 0.02 eV, extrapolated to zero. Slabs and gases were relaxed in r²SCAN+rVV10. RPBE, rev-vdW-DF2 and HSE06 are single points on the r²SCAN+rVV10 structures and lattice, and of those only rev-vdW-DF2 has dispersion. The cell keeps the untreated lattice, so a modified layer can be strained. Energies have no zero-point, thermal or spin–orbit terms, and none is a barrier. Each slab's energy had a search for lower electronic states, spin-polarised ones included (a lighter one in HSE06). Each gas is the lowest of a few shapes, in each functional's own lowest spin, which needn't be the measured ground state.", "starting_surface": "C₅₆Si₅₆, over 107.2 Å². The slab was cut from the bulk crystal, with 7 atomic layers and a bare, relaxed back. The lowest 3 are held. The best arrangements from annealing with the learned potential PET-MAD-S were at most 0.01 eV lower in DFT.", "search": "Basin hopping with short anneals, on the learned potentials PET-MAD-XS and PET-MAD-S (1.6), which have no spin, tried 9,068 structures, with the added atoms on the surface, in its bonds and beneath it. The lowest structures with other added elements were also tried here, first on a learned potential. The surface's own atoms could move, but none was added or lost. A structure didn't count if a molecule had come off (but for a hydride that hydrogen bonds hold), if two like added atoms had bonded, if one lay among the held atoms, or if it stood over 6 Å above the starting top. DFT calculated 16 of them and relaxed 4, with PET-MAD-S choosing the optimiser's steps. The lowest in this cell needn't be the real surface's form, nor one that it can reach.", "known_errors": "This kind's check against measurements passed for structures, and missed for energies and levels. In r²SCAN+rVV10, 25 bond lengths of adatoms on metals, Si and Ge were off by a mean 1.3% (0.03 Å), and the commonest site was right in all 30 layers, though for I on Ni(100) the lowest structure was a rebuilt one, and not the measured overlayer. It overbound H, O, Cl and I on metals by a mean 12% of the bond to the free atom (0.41 eV in 14 cases, against a mark of 8%), and by 28% in the four with a halogen. On those 14, rev-vdW-DF2 erred by 12% and RPBE by 5%. They take the lowest calculated coverage, which can be below the measured one. In r²SCAN+rVV10, eight changes of a work function, ionisation energy or electron affinity were off by a mean 38% (0.51 eV, against a mark of 25%), and 11 of 12 measured signs were right. The largest error was 87% (2.6 eV), for O on diamond, where the search found a rebuilt layer that the real surface needn't have. No binding energy was checked on a semiconductor. Against nine measured enthalpies of reactions among main-group gases, the bare electronic energies were off by a mean 2% (0.16 eV) in r²SCAN+rVV10, 8% in RPBE, 5% in rev-vdW-DF2 and 2% in HSE06. Against four of tungsten's fluorides, which also lack spin–orbit coupling, r²SCAN+rVV10 overbound by a mean 7% (0.9 eV). Removal energies haven't been checked against measurements, and aren't etch rates. They can jump by several eV between coverages, with how well the hole heals. Of about 1,600 whose remaining atoms another calculation also reached, a fifth were over 10% lower with the rest in its lowest known form. RPBE's removal energies can be far below the others'. In one test each on Si, TiN and HfO₂, relaxing the slabs in RPBE at its own volume raised them by 1, 5 and 19% (up to 0.65 eV), which closed under a fifth of that difference. A second search, twice as hard and from another seed, ended over 0.05 eV a cell above or below the first in 3 of 78 plain overlayers, and in 33 of 76 rebuilt layers. Those 33 differed by a median 3% of the mean reaction energy (0.04 eV), and four by over 10%. On the same structures and one k-point, VASP differed from our DFT code by a mean 0.7% in both 173 reaction energies (0.01 eV) and 100 removal energies (0.03 eV).", "lowest_structure_in_r²SCAN+rVV10": "The added atoms lie on the surface, and break none of its back bonds. Still whole: 0 of the 4 HBr.", "reaction_energies_eV (negative is downhill)": [{"reaction": "HBr(g) → HBr(surface, split or whole)", "mean_from_the_starting_surface": {"r²SCAN+rVV10": -3.55, "RPBE": -2.81, "rev-vdW-DF2": -3.36, "HSE06": -3.29}, "methods_on_its_sign": "they agree", "mean_from_1_to_4_in_the_cell": {"r²SCAN+rVV10": -3.59, "RPBE": -2.84, "rev-vdW-DF2": -3.4, "HSE06": -3.33}}], "taking_off_an_atom": {"about": "The energy to take one atom of the surface into the gas, alone or with ligands from within 5 Å. PET-MAD-S ranked up to 12 unlike atoms that have enough within that reach, mostly with only their own and the nearest others, and DFT relaxed what the easiest of those left behind. That had no further search, so each value is an upper bound on its reaction's energy in this cell. A lone atom was taken from a modified site. Bonds and moves are net changes, since a like atom can drop into the hole. Only these products were tried.", "from_this_surface": [{"leaves_as": "SiBr(g)", "its_unpaired_electrons_in_r²SCAN+rVV10": 1, "energy_eV": {"r²SCAN+rVV10": 7.87, "RPBE": 6.01, "rev-vdW-DF2": 7.07, "HSE06": 7.44}, "methods_on_the_sign": "they agree", "bonds_cut": {"C–Si": 3}, "net_bonds_gained_by_the_rest": {"C–C": 2, "C–Si": -1}, "its_ligands": "It had 1 of its 1 ligand already.", "atoms_tried": 4, "largest_move_of_the_rest_Å": 1.84}], "from_the_starting_surface": [{"leaves_as": "Si(g)", "its_unpaired_electrons_in_r²SCAN+rVV10": 2, "energy_eV": {"r²SCAN+rVV10": 7.31, "RPBE": 6.17, "rev-vdW-DF2": 6.78, "HSE06": 7.17}, "methods_on_the_sign": "they agree", "bonds_cut": {"C–Si": 3}, "net_bonds_gained_by_the_rest": {"C–C": 2, "C–Si": -2}, "atoms_tried": 3, "largest_move_of_the_rest_Å": 2.42, "with_the_rest_in_its_lowest_known_form": {"about": "Another calculation reached a lower structure of the remaining atoms, by taking SiS off the surface with added S (1 in the cell). Getting there from this one may take several hops, which weren't calculated.", "energy_eV": {"r²SCAN+rVV10": 7.08, "RPBE": 5.91, "rev-vdW-DF2": 6.54, "HSE06": 6.98}}}]}, "the_modified_layer": {"about": "All in r²SCAN+rVV10, as means over each group. For the surface's own atoms, two numbers are the values before and after the modification. Bonds are judged by distance. A back bond joins two of the starting surface's atoms, other than H and terminal groups, and counts as broken once it's 25% longer or another atom has gone into it. ICOHP (more negative for a stronger covalent bond, and not a bond energy) and the bond order ICOBI come from our DFT code's own, still provisional projection, and compare only between bonds of the same elements. Bader's charges are left out where their basins are in doubt. Löwdin's depend on the projection, and show only trends.", "added_atoms": [{"atoms": "4 Br, bonded to 1 Si", "height_over_those_Å": 2.0, "Bader_charge_e": -0.72, "Löwdin_charge_e": -0.21, "Br–Si": {"length_Å": 2.253, "ICOHP_eV": -6.37, "ICOBI": 0.86}}, {"atoms": "4 H, bonded to 1 C", "height_over_those_Å": 0.9, "Bader_charge_e": 0.08, "Löwdin_charge_e": 0.23, "H–C": {"length_Å": 1.096, "ICOHP_eV": -8.0, "ICOBI": 0.87}}], "lowest_and_highest_added_atom_over_the_starting_top_Å": [0.85, 2.01], "mean_distance_to_the_nearest_like_added_atom_Å": {"Br": 5.29, "H": 5.13}, "the_surface's_atoms": [{"atoms": "4 C, bonded to 1 H of the added atoms", "rise_Å": -0.05, "Bader_charge_e": [-2.78, -2.24], "change_of_Löwdin_charge_e": 0.1, "back_bonds_an_atom": {"before": 3.0, "kept": 3.0}, "kept_back_bonds": {"to": "Si", "length_Å": [1.799, 1.858], "ICOHP_eV": [-8.53, -7.33], "ICOBI": [1.011, 0.845]}}, {"atoms": "4 Si, bonded to 1 Br of the added atoms", "rise_Å": 0.23, "Bader_charge_e": [2.76, 2.88], "change_of_Löwdin_charge_e": -0.1, "back_bonds_an_atom": {"before": 3.0, "kept": 3.0}, "kept_back_bonds": {"to": "C", "length_Å": [1.796, 1.85], "ICOHP_eV": [-8.46, -7.37], "ICOBI": [1.013, 0.843]}}], "broken_back_bonds_in_the_cell": 0}, "levels_eV": {"about": "The edges are the highest filled and lowest empty levels on the mesh, from the vacuum over the top face. The whole slab's are often states of its untreated back, so the upper half's take only levels with a third or more of their weight above about the starting slab's middle, and can jump by 1 eV or more as a level crosses that share. They are a thin slab's, which may be surface states, and aren't the bulk's ionisation energy or electron affinity.", "edges": {"r²SCAN+rVV10": {"before": {"whole_slab": [-5.64, -4.63], "upper_half": [-5.64, -4.63]}, "after": {"whole_slab": [-6.01, -4.8], "upper_half": [-6.22, -4.28]}}, "HSE06": {"before": {"whole_slab": [-5.95, -4.39], "upper_half": [-5.95, -4.39]}, "after": {"whole_slab": [-6.38, -4.61], "upper_half": [-6.54, -4.03]}}}, "rise_of_the_vacuum_level_over_the_held_atoms'_potential": {"r²SCAN+rVV10": 0.29, "RPBE": 0.3, "rev-vdW-DF2": 0.22, "HSE06": 0.34}}, "other_structures": {"others_that_r²SCAN+rVV10_relaxed_to_within_0.01_to_0.2_eV_a_cell": 0, "some_with_other_sites_or_bonds (which needn't be the next lowest)": [{"r²SCAN+rVV10_energy_above_this_one_eV_a_cell": 1.93, "added_atoms": "4 H bonded to 1 C; 3 Br bonded to 1 Si; 1 Br bonded to 2 Si. Broken bonds of the surface's own: 1."}]}, "structure": {"about": "Relaxed in r²SCAN+rVV10, in Cartesian Å, and without its 64 deepest atoms.", "cell": [[10.652, 0.0, 0.0], [0.0, 10.068, 0.0], [0.0, 0.0, 29.0]], "added": ["Br 4.46 5.50 13.30", "Br 6.19 0.47 13.30", "Br 0.90 0.46 13.29", "Br 9.76 5.50 13.29", "H 0.49 2.81 12.14", "H 10.17 7.84 12.14", "H 4.84 7.84 12.14", "H 5.82 2.81 12.14"], "others": ["Si 0.04 5.04 11.29", "Si 10.62 0.00 11.29", "Si 5.29 0.00 11.29", "Si 5.37 5.04 11.29", "C 10.65 3.19 11.24", "C 0.01 8.23 11.24", "C 5.33 8.23 11.24", "C 5.32 3.19 11.24", "C 1.70 5.72 11.15", "C 8.95 0.68 11.15", "C 7.03 5.72 11.15", "C 3.63 0.69 11.15", "Si 9.01 2.40 11.03", "Si 1.64 7.44 11.03", "Si 6.97 7.44 11.03", "Si 3.69 2.41 11.02", "C 6.24 0.62 9.76", "C 4.42 5.65 9.76", "C 9.75 5.65 9.76", "C 0.91 0.62 9.76", "Si 8.00 0.02 9.75", "Si 2.65 5.05 9.75", "Si 7.98 5.05 9.75", "Si 2.68 0.02 9.75", "Si 4.43 7.53 9.72", "Si 6.23 2.50 9.72", "Si 0.90 2.50 9.72", "Si 9.76 7.53 9.72", "C 7.98 3.17 9.72", "C 2.68 8.20 9.72", "C 8.01 8.20 9.72", "C 2.65 3.17 9.72", "Si 5.33 10.06 8.20", "Si 5.33 5.03 8.20", "Si 0.01 5.03 8.20", "Si 10.65 10.06 8.20", "C 5.33 8.17 8.19", "C 5.33 3.14 8.19", "C 0.00 3.14 8.19", "C 0.00 8.17 8.19", "C 1.78 5.65 8.17", "C 8.87 0.61 8.17", "C 7.11 5.65 8.17", "C 3.55 0.61 8.17", "Si 8.88 2.50 8.17", "Si 1.78 7.53 8.17", "Si 7.10 7.53 8.17", "Si 3.56 2.50 8.17"]}, "run_times": ["r²SCAN+rVV10 relaxation of the starting surface in our DFT code, with other functionals' single points (112 atoms): 855 s on 16 vCPUs (Intel Xeon).", "r²SCAN+rVV10 relaxations of a gas in our DFT code, with other functionals' single points, 3 runs (1 to 2 atoms): 320 to 578 s each on 8 vCPUs (AMD EPYC).", "relaxations with the treatment undone, on the learned potential PET-MAD-S (1.6): 21 s on 16 vCPUs (AMD EPYC 9755).", "r²SCAN+rVV10 relaxations of the surfaces that products leave behind, in our DFT code, with other functionals' single points, 2 runs (111 to 118 atoms): 4,092 to 4,666 s each on 16 vCPUs (Intel Xeon).", "HSE06 single points in our DFT code, from r²SCAN+rVV10's states, 2 runs (112 to 120 atoms): 55 to 74 s each on one H100.", "basin hopping on the learned potentials PET-MAD-XS and PET-MAD-S (1.6), 2 runs (120 atoms): 1,551 to 1,730 s each on 16 vCPUs (Intel Xeon).", "r²SCAN+rVV10 relaxations of a coverage's candidates in our DFT code, with other functionals' single points (120 atoms): 2,954 s on 16 vCPUs (AMD EPYC 9755).", "relaxations with a learned potential, and not DFT (120 atoms): 1 s on one shared H100.", "a look for atoms to remove, on the learned potential PET-MAD-S (1.6): 68 s on 16 vCPUs (Intel Xeon)."]}